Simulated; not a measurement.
{"title": "Infrared bands before and after a step. Co-reactant's ligand exchange, on α-cristobalite SiO₂(101) with 4.9 single silanols per nm²: first MoOCl₄ binds at O–H and loses Cl as HCl; and in this step H₂O replaces the grafted group's Cl with OH, releasing HCl", "sort": "co-reactant's ligand exchange", "process": "Steps of this sort occur in a co-reactant's half-cycle of atomic layer deposition. These molecules and this surface are one of many combinations that were calculated for comparison, and need not be a working process.", "equation": "O–MoOCl₃* + H₂O → O–MoOCl₂(OH)* + HCl", "notation": "A star marks what is bound to the surface. The atoms before a grafted atom count the surface's hydrogens that its ligands have taken, and it may be bonded to more.", "surface": "α-cristobalite SiO₂(101) with 4.9 single silanols per nm², carrying the product of O–H* + MoOCl₄ → O–MoOCl₃* + HCl. Its Mo atom is bonded to one O of the face's own", "molecules": ["MoOCl₄, tetrachlorooxomolybdenum", "H₂O, water", "HCl, hydrogen chloride"], "series": [{"series": "on α-cristobalite SiO₂(101) with 4.9 single silanols per nm²: first MOCl₄ binds at O–H and loses Cl as HCl; and in this step H₂O replaces the grafted group's Cl with OH, releasing HCl", "what_changes": "the central atom M", "here": "Mo"}, {"series": "on α-cristobalite SiO₂(101) with 4.9 single silanols per nm²: first a precursor of Mo binds at O–H and loses Cl as HCl; and in this step H₂O replaces the grafted group's Cl with OH, releasing HCl", "what_changes": "the rest of the precursor", "here": "MoOCl₄"}, {"series": "on α-cristobalite SiO₂(101) with 4.9 single silanols per nm²: first MoOCl₄ binds at O–H and loses Cl as HCl; and in this step HY replaces the grafted group's Cl with Y, releasing HCl", "what_changes": "the molecule HY", "here": "H₂O"}], "method": {"structures": "The slab was cut from the bulk crystal, with two sheets of tetrahedra. Its lowest layers are held at the bulk's places, and their cut bonds are capped with H. Its top was annealed with the learned potential PET-MAD-S 1.6, and r²SCAN+rVV10 then chose among several forms. The cell has r²SCAN+rVV10's own lattice constants. A learned potential (or in a few steps a rule) proposed the step's product, and r²SCAN+rVV10 in our DFT code relaxed it and the surface before the step. Lower forms may exist. The periodic cell is 12.86 by 12.86 Å at 99°, with about 10 Å of vacuum along z. For this record each method relaxed all but the 40 held atoms again, in that same cell, by our quasi-Newton optimiser on VASP's forces, to 0.015 eV/Å unless a doubt says otherwise.", "dft": "Plane-wave PAW DFT in VASP 6.6.1, with a cutoff of 520 eV, the Γ point alone, Gaussian smearing of 0.01 eV, a dipole correction, and no spin unless a note says so. A value is r²SCAN+rVV10's unless it names another method.", "vibrations": "Each method's force constants are from central differences of its forces, at ±0.03 Å, or ±0.015 Å for an H on C, N, O, F or another H. Only the atoms whose positions are listed move: the added and the reacting groups, some other groups whose bond to H the step stretches, shortens or turns, and some of the atoms that hold them. The others are held in place, and atoms that a translation of the slab relates share their constants.", "bands": "A band gathers nearby modes with one assignment, and gives their summed intensity and their mean wavenumber, weighted by the intensities of r²SCAN+rVV10's modes. Another method's modes, and those with every moving H replaced by D, are matched by overlap, and left out where that is poor. Modes under 300 cm⁻¹ aren't given, nor the slab's own, nor most that are dark because like groups move out of phase. A band's coupling is the kinetic energy that the held neighbours would have as free masses, as a share of its own. It's stated from 4%, where the band is less sure, and the band is left out from 8%, or from 30% for a ligand's own motion. Some that are given still lie among the slab's own phonons, and would mix with them.", "assignments": "Our code makes the assignments, by each bond's share of the potential energy and the bends' kinetic energies. Shares are rough for bends, and for bonds in a ring or a bridge, so a name with a share under half is unsure too. “On” lists a group's bonded neighbours, and a dash says nothing of a bond's order. Symmetric and antisymmetric compare a bridge's bonds to like atoms, and otherwise the like bonds of the atom that is named first. A skeletal bend changes the directions of the named atom's bonds to heavy atoms. Its share is scaled down above 1100 cm⁻¹, where such motion is mostly recoil. A group is called hydrogen-bonded if its H points towards a C, N, O or F within 2.2 Å, and weakly so within 2.6 Å. Those limits are 2.3 and 2.9 Å for a heavier chalcogen or halogen, and 1.8 and 2.05 Å for a hydride. A force constant is the Cartesian one between the bond's two atoms, along the bond, and not a valence one.", "intensities": "An intensity is the usual double-harmonic one, per mole of cells, for only the named directions of the field. The normal one is from the slope of the whole cell's dipole, so it includes the slab's screening, and is that for a field in the vacuum. That slope is found from the forces in fields of ±0.1 V/Å in PBEsol, and otherwise from the displacements. The in-plane one sums both directions, from PBEsol's Born charges by perturbation theory, with no dipole correction. These are rough on so few k-points, and what their sum misses zero by is taken off the slab's own heavy atoms.", "anharmonicity": "“With anharmonicity” is an estimate for stretches of H, which takes each bond as a Morse oscillator whose exponent is from DFT's forces at ±0.06 Å, with one exponent for all of a carbon's H. It's rough for hydrogen-bonded groups."}, "known_errors": ["Against 27 measured bands of groups on oxides and nitrides, mostly as powders or films, r²SCAN+rVV10's wavenumbers (with anharmonicity for stretches of H, and otherwise harmonic) are a median 1.5% off, or 27 cm⁻¹, with 11 too high. 25 are within 6%, and the worst is 9% off. Of 24 differences of 20 cm⁻¹ or more between like bands, 19 have the right sign, and their median error is 60%. 2 more measured bands couldn't be matched with a calculated one. 1 hadn't finished, and couldn't turn the verdict. That missed our marks, which were a median of 2.5%, nine in ten within 6%, four signs in five, and differences to 50%.", "Intensities weren't checked on surfaces. In 21 measured bands of 8 small gases, r²SCAN+rVV10's are a median 18% off, and lie between 0.7 and 1.6 times the measured ones, which are themselves unsure by 10 to 20%.", "The former's intensities of over 10 km/mol changed by a median of under 1% (at most 87%).", "The former's intensities of over 10 km/mol changed by a median 3% (at most 25%).", "Wavenumbers are unscaled, and are for this one structure at rest, with its periodic images moving in phase. Overtones, Fermi resonances, line widths, temperature, other conformers and sites, and coupling to groups that are held are all left out."], "before_the_step": {"moving_atoms": "MoSi₇H₆O₈Cl₃", "modes_given": "20 of 75", "bands": [{"assignment": "O–H stretch of OH on Si", "at": "O107", "modes": 1, "harmonic_per_cm": {"r²SCAN+rVV10": 3810, "rev-vdW-DF2": 3677, "PBEsol": 3702}, "with_anharmonicity_per_cm": 3624, "harmonic_with_D_per_cm": 2775, "bond_Å": {"r²SCAN+rVV10": 0.962, "rev-vdW-DF2": 0.973, "PBEsol": 0.973}, "force_constant_eV_per_Å2": 49.7}, {"assignment": "O–H stretch of weakly hydrogen-bonded OH on Si", "at": "O97 O98 O99 O105", "modes": 4, "harmonic_per_cm": {"r²SCAN+rVV10": 3749, "rev-vdW-DF2": 3615, "PBEsol": 3593}, "range_per_cm": [3729, 3792], "by_field_per_cm": {"normal": 3777, "in_plane": 3746}, "with_anharmonicity_per_cm": 3555, "harmonic_with_D_per_cm": 2731, "bond_Å": {"r²SCAN+rVV10": 0.964, "rev-vdW-DF2": 0.975, "PBEsol": 0.977}, "force_constant_eV_per_Å2": 48.6, "hydrogen_bond": "2.53 Å from H to Cl or O"}, {"assignment": "O–H stretch of hydrogen-bonded OH on Si", "at": "O100", "modes": 1, "harmonic_per_cm": {"r²SCAN+rVV10": 3672, "rev-vdW-DF2": 3521, "PBEsol": 3431}, "with_anharmonicity_per_cm": 3460, "harmonic_with_D_per_cm": 2674, "bond_Å": {"r²SCAN+rVV10": 0.967, "rev-vdW-DF2": 0.979, "PBEsol": 0.985}, "force_constant_eV_per_Å2": 46.2, "hydrogen_bond": "2.28 Å from H to Cl"}, {"assignment": "Mo–O stretch of O on Mo", "at": "O113", "modes": 1, "harmonic_per_cm": {"r²SCAN+rVV10": 1057, "rev-vdW-DF2": 1019, "PBEsol": 1038}, "harmonic_with_D_per_cm": 1057, "bond_Å": {"r²SCAN+rVV10": 1.652, "rev-vdW-DF2": 1.666, "PBEsol": 1.658}, "force_constant_eV_per_Å2": 55.6}, {"assignment": "Si–O stretch of OH on Si", "at": "O97 O98 O99 O105 O107", "share_percent": 56, "mixed_with": "motion of the slab's own bonds (18%); bend of OH on Si (11%)", "modes": 6, "harmonic_per_cm": {"r²SCAN+rVV10": 973, "rev-vdW-DF2": 946, "PBEsol": 957}, "range_per_cm": [938, 989], "by_field_per_cm": {"normal": 978, "in_plane": 964}, "harmonic_with_D_per_cm": 954, "bond_Å": {"r²SCAN+rVV10": 1.622, "rev-vdW-DF2": 1.635, "PBEsol": 1.63}, "force_constant_eV_per_Å2": 27.7}, {"assignment": "bend of OH on Si", "at": "O100", "share_percent": 40, "mixed_with": "Si–O stretch of OH on Si (34%); motion of the slab's own bonds (20%)", "modes": 1, "harmonic_per_cm": {"r²SCAN+rVV10": 949, "rev-vdW-DF2": 933, "PBEsol": 942}}, {"assignment": "bend of OH on Si", "at": "O97 O99 O105 O107", "share_percent": 61, "mixed_with": "Si–O stretch of OH on Si (22%); motion of the slab's own bonds (15%)", "modes": 4, "harmonic_per_cm": {"r²SCAN+rVV10": 888, "rev-vdW-DF2": 872, "PBEsol": 876}, "range_per_cm": [865, 906], "by_field_per_cm": {"normal": 902, "in_plane": 881}}, {"assignment": "Si–O stretch of OH on Si", "at": "O98 O100", "share_percent": 47, "mixed_with": "bend of OH on Si (32%); motion of the slab's own bonds (20%)", "coupling_percent": 4, "modes": 2, "harmonic_per_cm": {"r²SCAN+rVV10": 888, "rev-vdW-DF2": 863, "PBEsol": 863}, "range_per_cm": [881, 900], "by_field_per_cm": {"normal": 893, "in_plane": 888}, "bond_Å": {"r²SCAN+rVV10": 1.632, "rev-vdW-DF2": 1.645, "PBEsol": 1.642}, "force_constant_eV_per_Å2": 25.7}], "strongest_left_out_for_their_coupling": ["torsion of OH on Si", "Mo–Cl stretch of Cl on Mo", "skeletal bend at Mo on three Cl and two O", "Mo–O stretch of O on Mo and Si"], "positions_Å": "Si73 4.96 7.44 11.11; Si74 1.25 10.58 11.11; Si75 8.72 4.24 11.13; Si76 -2.50 13.77 11.07; Si81 5.10 12.20 11.52; Si82 1.36 15.43 11.49; Si83 8.81 9.07 11.56; O97 5.16 8.07 12.60; O98 1.45 11.33 12.55; O99 8.84 4.85 12.63; O100 -2.38 14.55 12.49; H101 4.97 9.00 12.75; H102 1.35 10.82 13.35; H103 9.72 5.05 12.97; H104 -1.97 14.07 13.23; O105 4.92 11.37 12.90; O106 1.17 14.80 13.01; O107 8.68 8.45 13.04; H109 4.64 11.85 13.69; H110 7.90 7.92 13.24; Mo112 1.56 13.90 14.57; O113 1.33 14.99 15.79; Cl114 -0.54 12.89 14.56; Cl115 3.80 14.28 14.15; Cl116 2.28 11.96 15.61"}, "after_the_step": {"moving_atoms": "MoSi₇H₇O₉Cl₂", "modes_given": "25 of 78", "bands": [{"assignment": "O–H stretch of weakly hydrogen-bonded OH on Si", "at": "O97 O99 O105 O107", "modes": 4, "harmonic_per_cm": {"r²SCAN+rVV10": 3725, "rev-vdW-DF2": 3579, "PBEsol": 3535}, "range_per_cm": [3695, 3772], "by_field_per_cm": {"normal": 3709, "in_plane": 3726}, "with_anharmonicity_per_cm": 3531, "harmonic_with_D_per_cm": 2713, "bond_Å": {"r²SCAN+rVV10": 0.967, "rev-vdW-DF2": 0.978, "PBEsol": 0.982}, "force_constant_eV_per_Å2": 47.9, "hydrogen_bond": "2.43 Å from H to O"}, {"assignment": "O–H stretch of weakly hydrogen-bonded OH on Si", "at": "O98", "modes": 1, "harmonic_per_cm": {"r²SCAN+rVV10": 3665, "rev-vdW-DF2": 3527, "PBEsol": 3459}, "with_anharmonicity_per_cm": 3461, "harmonic_with_D_per_cm": 2670, "bond_Å": {"r²SCAN+rVV10": 0.969, "rev-vdW-DF2": 0.98, "PBEsol": 0.985}, "force_constant_eV_per_Å2": 46.1, "hydrogen_bond": "2.36 Å from H to Cl"}, {"assignment": "O–H stretch of hydrogen-bonded OH on Si", "at": "O100", "modes": 1, "harmonic_per_cm": {"r²SCAN+rVV10": 3509, "rev-vdW-DF2": 3363, "PBEsol": 3257}, "with_anharmonicity_per_cm": 3270, "harmonic_with_D_per_cm": 2557, "bond_Å": {"r²SCAN+rVV10": 0.975, "rev-vdW-DF2": 0.987, "PBEsol": 0.995}, "force_constant_eV_per_Å2": 42.3, "hydrogen_bond": "2.12 Å from H to Cl"}, {"assignment": "O–H stretch of hydrogen-bonded OH on Mo", "at": "O117", "modes": 1, "harmonic_per_cm": {"r²SCAN+rVV10": 3125, "rev-vdW-DF2": 3002, "PBEsol": 2814}, "with_anharmonicity_per_cm": 2828, "harmonic_with_D_per_cm": 2282, "bond_Å": {"r²SCAN+rVV10": 0.996, "rev-vdW-DF2": 1.009, "PBEsol": 1.022}, "force_constant_eV_per_Å2": 33.9, "hydrogen_bond": "1.67 Å from H to O"}, {"assignment": "Mo–O stretch of O on Mo", "at": "O113", "modes": 1, "harmonic_per_cm": {"r²SCAN+rVV10": 1059, "rev-vdW-DF2": 1026, "PBEsol": 1035}, "harmonic_with_D_per_cm": 1056, "bond_Å": {"r²SCAN+rVV10": 1.656, "rev-vdW-DF2": 1.67, "PBEsol": 1.662}, "force_constant_eV_per_Å2": 55.4}, {"assignment": "bend of OH on Si", "at": "O105", "share_percent": 24, "mixed_with": "bend of OH on Mo (20%); Mo–O stretch of O on Mo (16%)", "modes": 1, "harmonic_per_cm": {"r²SCAN+rVV10": 1032, "rev-vdW-DF2": 1009, "PBEsol": 1062}}, {"assignment": "Si–O stretch of O on Mo and Si", "at": "O106", "share_percent": 38, "modes": 1, "harmonic_per_cm": {"r²SCAN+rVV10": 997, "rev-vdW-DF2": 973, "PBEsol": 987}, "bond_Å": {"r²SCAN+rVV10": 1.627, "rev-vdW-DF2": 1.64, "PBEsol": 1.635}, "force_constant_eV_per_Å2": 20.8}, {"assignment": "bend of OH on Si", "at": "O97 O98 O99 O100", "share_percent": 55, "mixed_with": "Si–O stretch of OH on Si (24%); motion of the slab's own bonds (17%)", "modes": 4, "harmonic_per_cm": {"r²SCAN+rVV10": 974, "rev-vdW-DF2": 958, "PBEsol": 973}, "range_per_cm": [961, 985]}, {"assignment": "Si–O stretch of OH on Si", "at": "O97 O98 O99 O100 O105 O107", "share_percent": 55, "mixed_with": "bend of OH on Si (21%); motion of the slab's own bonds (19%)", "modes": 8, "harmonic_per_cm": {"r²SCAN+rVV10": 909, "rev-vdW-DF2": 883, "PBEsol": 896}, "range_per_cm": [882, 960], "by_field_per_cm": {"normal": 918, "in_plane": 908}, "harmonic_with_D_per_cm": 894, "bond_Å": {"r²SCAN+rVV10": 1.631, "rev-vdW-DF2": 1.645, "PBEsol": 1.641}, "force_constant_eV_per_Å2": 25.8}, {"assignment": "Mo–O stretch of OH on Mo", "at": "O117", "share_percent": 46, "mixed_with": "torsion of OH on Mo (22%)", "coupling_percent": 6, "modes": 2, "harmonic_per_cm": {"r²SCAN+rVV10": 762, "rev-vdW-DF2": 748, "PBEsol": 784}, "range_per_cm": [759, 786], "by_field_per_cm": {"normal": 770, "in_plane": 761}, "bond_Å": {"r²SCAN+rVV10": 1.826, "rev-vdW-DF2": 1.836, "PBEsol": 1.816}, "force_constant_eV_per_Å2": 24.6}, {"assignment": "symmetric Mo–Cl stretch of Cl on Mo", "at": "Cl114 Cl116", "share_percent": 53, "mixed_with": "skeletal bend at Mo on two Cl and three O (20%); torsion of OH on Si (16%)", "coupling_percent": 25, "modes": 1, "harmonic_per_cm": {"r²SCAN+rVV10": 364, "rev-vdW-DF2": 353, "PBEsol": 357}, "harmonic_with_D_per_cm": 363, "normal_intensity_km_per_mol": {"r²SCAN+rVV10": 1.9, "rev-vdW-DF2": 0.7, "PBEsol": 1.7}, "bond_Å": {"r²SCAN+rVV10": 2.369, "rev-vdW-DF2": 2.375, "PBEsol": 2.366}, "force_constant_eV_per_Å2": 7.5}], "strongest_left_out_for_their_coupling": ["torsion of OH on Si", "skeletal bend at Mo on two Cl and three O", "Mo–O stretch of O on Mo and Si"], "positions_Å": "Si73 4.96 7.45 11.12; Si74 1.20 10.61 11.14; Si75 8.72 4.26 11.11; Si76 -2.52 13.79 11.07; Si81 5.08 12.23 11.49; Si82 1.35 15.39 11.53; Si83 8.76 9.03 11.52; O97 5.13 8.20 12.56; O98 1.40 11.36 12.57; O99 8.94 4.96 12.57; O100 -2.43 14.59 12.48; H101 6.02 8.17 12.94; H102 1.29 10.86 13.39; H103 9.84 4.90 12.93; H104 -1.94 14.16 13.20; O105 4.84 11.58 12.98; O106 1.19 14.68 12.98; O107 8.40 8.32 12.93; H109 4.76 10.62 13.04; H110 8.75 7.44 13.09; Mo112 1.53 13.62 14.49; O113 1.55 14.71 15.74; Cl114 -0.75 12.99 14.51; Cl116 1.73 11.53 15.61; O117 3.31 13.39 14.14; H119 3.80 12.60 13.79"}, "difference_spectrum": {"about": "r²SCAN+rVV10's harmonic spectrum of the moving groups alone, after the step less before, for a field along the normal, with Gaussian lines 20 cm⁻¹ wide at half height. These are its largest peaks above 1120 cm⁻¹ that come from the bands given, each as the km/mol of one line of the same height. A band that only shifts makes a loss beside a gain, though one of the two can be too low or too weak to be listed. Gases aren't included. Nor are any groups that were held, whose intensities can change by as much or more, as an adsorbate screens or turns them.", "peaks": [{"per_cm": 3789, "mostly": "O–H stretch of weakly hydrogen-bonded OH on Si"}, {"per_cm": 3751, "mostly": "O–H stretch of weakly hydrogen-bonded OH on Si"}, {"per_cm": 3731, "mostly": "O–H stretch of weakly hydrogen-bonded OH on Si"}, {"per_cm": 3704, "mostly": "O–H stretch of weakly hydrogen-bonded OH on Si"}, {"per_cm": 3677, "mostly": "O–H stretch of hydrogen-bonded OH on Si"}, {"per_cm": 3660, "mostly": "O–H stretch of weakly hydrogen-bonded OH on Si"}, {"per_cm": 3509, "mostly": "O–H stretch of hydrogen-bonded OH on Si"}, {"per_cm": 3125, "mostly": "O–H stretch of hydrogen-bonded OH on Mo"}], "held_groups": "By PBEsol's forces in fields of ±0.1 V/Å, and with each bond as a local mode, the held bonds' stretches' summed normal intensity goes from 2 to 3 km/mol for 1 O–H."}, "run_times": ["r²SCAN+rVV10 relaxation in VASP, after a rough warm-up in PBEsol, 2 runs (116 to 117 atoms): 1,154 to 1,590 s each on 32 vCPUs (AMD EPYC).", "r²SCAN+rVV10 force constants and dipole derivatives by finite differences in VASP, after a rough warm-up in PBEsol, 27 runs (116 to 117 atoms): 1,071 to 8,274 s each on 32 vCPUs (AMD EPYC, Intel Xeon).", "rev-vdW-DF2 relaxation in VASP, after a rough warm-up in PBEsol, 2 runs (116 to 117 atoms): 1,427 to 2,046 s each on 16 vCPUs (AMD EPYC).", "rev-vdW-DF2 force constants and dipole derivatives by finite differences in VASP, after a rough warm-up in PBEsol, 24 runs (116 to 117 atoms): 1,190 to 6,109 s each on 16 vCPUs (AMD EPYC, Intel Xeon).", "PBEsol relaxation in VASP, after a rough warm-up in PBEsol, 2 runs (116 to 117 atoms): 1,890 to 2,372 s each on 16 vCPUs (AMD EPYC).", "PBEsol force constants and dipole derivatives by finite differences in VASP, after a rough warm-up in PBEsol, 24 runs (116 to 117 atoms): 397 to 3,680 s each on 16 vCPUs (AMD EPYC, Intel Xeon).", "PBEsol Born charges by perturbation theory in VASP, after a rough warm-up in PBEsol, 2 runs (116 to 117 atoms): 6,118 to 6,176 s each on 16 vCPUs (AMD EPYC).", "PBEsol forces in two fields along the normal in VASP, after a rough warm-up in PBEsol, 2 runs (116 to 117 atoms): 414 to 533 s each on 16 vCPUs (AMD EPYC)."]}